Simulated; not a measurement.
{"reaction": "AlCl3(thf) → AlCl3 + THF", "what": "Loss of thf from trichloro(tetrahydrofuran)aluminium as a neutral molecule, in the gas", "ligands": {"thf": "tetrahydrofuran"}, "about": "Each species is calculated as one uncharged molecule in vacuum, in its lowest form found, whatever its form in a real solid, liquid or vapour. Molecules are chosen to fill series, and some have never been made.", "series": ["Loss of thf from MCl3(thf) as a neutral molecule, in the gas", "Loss of L from AlCl3L as a neutral molecule, in the gas", "Loss of thf from Al(thf)Z3 as a neutral molecule, in the gas"], "method": {"program": "The DFT code, in Gaussian basis sets, with all electrons and scalar relativity (X2C).", "structures": "Shapes, conformers and spins were searched with the learned potential OrbMol-v2. The lowest few of each spin were then relaxed in PBE0-D3(BJ), which also gave the harmonic vibrations. That used x2c-TZVPPall on C and H, and the energies' basis on other atoms.", "energies": "Single points on those structures, each with a search for lower electronic states, in x2c-TZVPPall (quadruple zeta from K on) with added diffuse functions, and with no counterpoise correction. Open shells are unrestricted, and so is a singlet where that lowers it. Each species has the spin that is lowest in ωB97M-V, which is the main method. ωB97M(2) is a double hybrid.", "CCSD(T)": "On restricted Hartree–Fock orbitals, in x2c-TZVPPall, plus MP2's change on going to x2c-QZVPPall with added diffuse functions. Hf to Hg instead have cc-pwCVTZ-PP and cc-pwCVQZ-PP, with core potentials. The valence is correlated, with any shells just under it, and the rest is frozen. It isn't extrapolated to a complete basis.", "thermal_terms": "An ideal gas at 1 bar, of rigid rotors with PBE0-D3(BJ)'s unscaled harmonic vibrations. The entropy of modes under about 100 cm⁻¹ is damped by Grimme's formula. Only one conformer counts, so entropies and free energies of floppy molecules are rough. All the methods share these terms, and the spin–orbit shift.", "charges_and_bond_orders": "Intrinsic charges and spin populations come from the DFT code's own form of intrinsic atomic orbitals, and bond orders are Wiberg–Mayer indices in similar orbitals.", "spin_orbit_coupling": "Only degenerate radicals' first-order lowering is counted, from their PBE0 orbitals, or for a free atom from the DFT code's built-in PBE atom."}, "check_against_measurements": "On 25 measured binding enthalpies of neutral ligands (mostly CO on transition metals, and amines and ethers on group 13), ωB97M-V is off by a mean of 13 kJ/mol (12%), and misses the marks that were set beforehand. Its changes between like molecules are 52% off, and 23 of the 27 clear ones have the right sign. The other methods' mean errors are PBE0-D3(BJ) 14% (a miss), r²SCAN-D4 17% (a miss), ωB97M(2) 27% (a miss), CCSD(T) 9.9% on 18. CCSD(T)'s leaves out 2 cases with a free Cu atom or opposed spins, withheld by a rule made after this check showed that such values can be far off.", "check_of_the_search": "Of 139 random reactions that were searched again, with 2.5 times the effort and other random starts, 0 of 263 species and 2 of 32 saddles came out over 4 kJ/mol lower. The largest fall in a barrier was 41 kJ/mol (13%). The reaction enthalpies moved by a mean of 0.1 kJ/mol (0.04%). That leaves out 1 whose repeat hadn't ended.", "products_less_reactants": {"enthalpy_at_298_K_kJ_per_mol": {"ωB97M-V": 155.3, "PBE0-D3(BJ)": 150.0, "r²SCAN-D4": 153.1, "ωB97M(2)": 154.9, "CCSD(T)": 155.0}, "agreement": "The 5 values agree on its sign. They span 5 kJ/mol, or 3% of ωB97M-V's.", "its_parts_kJ_per_mol": {"ωB97M-V electronic energy": 163.3, "spin–orbit shift": 0.0, "PBE0-D3(BJ) zero-point energy": -7.7, "heating to 298 K": -0.2}, "PBE0-D3(BJ)_entropy_at_298_K_J_per_mol_K": 162, "ωB97M-V_Gibbs_energy_at_1_bar_kJ_per_mol": {"298 K": 107, "500 K": 73, "700 K": 39}, "D3(BJ)_dispersion's_part_of_PBE0's_value_kJ_per_mol": 19.0}, "the_broken_bond_in_PBE0-D3(BJ)": {"ligand": "thf", "distances_Å": {"Al–O": 1.886}, "bond_order": 0.38, "relaxed_force_constant_N_per_m": 159, "ligand's_intrinsic_charge_e": 0.25, "ligand's_Bader_charge_e": 0.01, "electronic_energy_to_part_the_unrelaxed_fragments_kJ_per_mol": 198, "their_relaxation_afterwards_kJ_per_mol": {"the rest": -33, "the ligand": -7}}, "ceilings_on_the_rate": {"method": "A rough ceiling, as no path was searched: the equilibrium constant, times the rate at which the two products would rejoin if every collision of hard spheres 5 Å across did so, and at most kT/h. A barrier to rejoining, a change of spin or the need to line up makes the real rate lower, perhaps by powers of ten. It's the forward rate alone, in the high-pressure limit, so a small molecule at a reactor's pressure can be far slower, and a surface far faster. The rates aren't checked against measurements, and an error of 10 kJ/mol changes one 8-fold at 300 °C. The methods share their entropies, whose error can be tenfold too, and isn't in the spread.", "200 °C": {"log10_of_the_rate_per_s": {"ωB97M-V": 1.2, "PBE0-D3(BJ)": 1.8, "r²SCAN-D4": 1.5, "ωB97M(2)": 1.3, "CCSD(T)": 1.3}, "spread_across_methods_in_powers_of_ten": 0.6, "in_ωB97M-V": {"set_by": "the products' parting", "ΔH_kJ_per_mol": 153, "log10_of_the_prefactor_of_exp(−ΔH/RT)_per_s": 18.1}}, "300 °C": {"log10_of_the_rate_per_s": {"ωB97M-V": 4.2, "PBE0-D3(BJ)": 4.7, "r²SCAN-D4": 4.4, "ωB97M(2)": 4.2, "CCSD(T)": 4.2}, "spread_across_methods_in_powers_of_ten": 0.5, "in_ωB97M-V": {"set_by": "the products' parting", "ΔH_kJ_per_mol": 151, "log10_of_the_prefactor_of_exp(−ΔH/RT)_per_s": 18.0}}, "400 °C": {"log10_of_the_rate_per_s": {"ωB97M-V": 6.3, "PBE0-D3(BJ)": 6.7, "r²SCAN-D4": 6.5, "ωB97M(2)": 6.3, "CCSD(T)": 6.3}, "spread_across_methods_in_powers_of_ten": 0.4, "in_ωB97M-V": {"set_by": "the products' parting", "ΔH_kJ_per_mol": 149, "log10_of_the_prefactor_of_exp(−ΔH/RT)_per_s": 17.9}}}, "species": [{"species": "AlCl3(thf)", "name": "trichloro(tetrahydrofuran)aluminium", "formula": "C4H8AlCl3O", "spin": "singlet", "starts_relaxed": {"by the learned potential": 32, "by DFT, until clearly higher": 3}, "in_PBE0-D3(BJ)": {"bonds_to_the_centre": [{"ligand": "Cl", "count": 1, "distances_Å": {"Al–Cl": 2.12}, "bond_order": 0.83, "relaxed_force_constant_N_per_m": 222, "ligand's_intrinsic_charge_e": -0.42}, {"ligand": "Cl", "count": 2, "distances_Å": {"Al–Cl": 2.106}, "bond_order": 0.86, "relaxed_force_constant_N_per_m": 239, "ligand's_intrinsic_charge_e": -0.41}, {"ligand": "thf", "count": 1, "distances_Å": {"Al–O": 1.886}, "bond_order": 0.38, "relaxed_force_constant_N_per_m": 159, "ligand's_intrinsic_charge_e": 0.25}], "angles_degrees": {"Cl–Al–Cl": [115, 117], "Cl–Al–O": [101, 103]}, "centre's_charge_e": {"intrinsic": 1.0, "Bader": 2.46}, "dipole_moment_D": 7.43, "highest_filled_level_eV": -8.39, "orbital_gap_eV": 7.77, "zero_point_energy_kJ_per_mol": 327.8, "entropy_at_298_K_J_per_mol_K": 448, "strongest_harmonic_infrared_bands_[cm⁻¹,km/mol]": [[420, 80], [552, 157], [574, 151], [894, 123], [1044, 75]], "atoms_Å": "Al 0.000 0.000 0.000; Cl -1.210 -0.628 -1.624; Cl 1.470 -1.385 0.599; Cl -1.016 1.049 1.519; C 1.265 3.215 -2.232; C 1.715 1.968 -2.983; C 1.979 0.990 -1.863; O 1.017 1.357 -0.826; C 0.395 2.641 -1.140; H 0.712 3.915 -2.857; H 2.122 3.739 -1.804; H 0.912 1.597 -3.623; H 2.601 2.130 -3.595; H 2.971 1.096 -1.424; H 1.805 -0.052 -2.126; H -0.622 2.440 -1.483; H 0.365 3.214 -0.217"}}, {"species": "AlCl3", "name": "aluminium trichloride", "formula": "AlCl3", "spin": "singlet", "starts_relaxed": {"by the learned potential": 16, "by DFT, until clearly higher": 3}, "in_PBE0-D3(BJ)": {"bonds_to_the_centre": [{"ligand": "Cl", "count": 3, "distances_Å": {"Al–Cl": 2.068}, "bond_order": 0.96, "relaxed_force_constant_N_per_m": 283, "ligand's_intrinsic_charge_e": -0.35}], "angles_degrees": {"Cl–Al–Cl": [120]}, "centre's_charge_e": {"intrinsic": 1.05, "Bader": 2.4}, "dipole_moment_D": 0.0, "highest_filled_level_eV": -9.4, "orbital_gap_eV": 7.9, "zero_point_energy_kJ_per_mol": 12.7, "entropy_at_298_K_J_per_mol_K": 313, "strongest_harmonic_infrared_bands_[cm⁻¹,km/mol]": [[143, 14], [202, 31], [624, 345]], "atoms_Å": "Al 0.000 0.000 0.000; Cl 0.428 1.221 -1.613; Cl 1.444 -0.356 1.436; Cl -1.870 -0.864 0.178"}}, {"species": "THF", "name": "tetrahydrofuran", "formula": "C4H8O", "smiles": "C1CCOC1", "spin": "singlet"}], "run_times": ["search over shapes, conformers and spins, with the learned potential OrbMol-v2, 3 runs (4 to 17 atoms): 15 to 68 s each on 4 vCPUs (AMD EPYC, Intel Xeon).", "PBE0-D3(BJ) relaxations and vibrations, in the DFT code (17 atoms): 194 s on 8 vCPUs (AMD EPYC).", "single points in four functionals, with PBE0's charges and bond orders, in the DFT code (17 atoms): 115 s on 8 vCPUs (AMD EPYC).", "PBE0-D3(BJ) relaxations and vibrations, in the DFT code, 2 runs (4 to 13 atoms): 22 to 50 s each on 4 vCPUs (AMD EPYC).", "single points in four functionals, with PBE0's charges and bond orders, in the DFT code, 2 runs (4 to 13 atoms): 18 to 46 s each on 4 vCPUs (AMD EPYC).", "CCSD(T) in a triple-zeta basis, and MP2 in a quadruple-zeta one, in the DFT code, 2 runs (13 to 17 atoms): 18 to 452 s each on 16 vCPUs (AMD EPYC).", "CCSD(T) in a triple-zeta basis, and MP2 in a quadruple-zeta one, in the DFT code (4 atoms): 6 s on 8 vCPUs (AMD EPYC).", "PBE0-D3(BJ) single points of the two unrelaxed fragments, in the DFT code (4 atoms): 10 s on 4 vCPUs (AMD EPYC)."]}